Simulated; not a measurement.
{"formula": "La2O2Se", "space_group": "P-3m1", "property": "point defect", "of": {"defect": "Tm on La's site"}, "method": {"name": "HSE06 supercell at one k-point, with the atoms held where r²SCAN left them after a search in PBEsol, and corrected for its size, with the 4f electrons of Tm held in the core, as many as Tm³⁺ has", "program": "VASP 6.6.1, with our DFT code for the band gap and the permittivities, and pydefect 0.10.1 for the correction", "known_error": "This sort of defect wasn't checked systematically, but donors' levels deeper than 0.1 eV were 0.3 eV from measured ones on average, and anion vacancies' 0.5 eV; any level at which the 4f shell of Tm gains or loses an electron is missing, and so is any charge that needs one; it binds localised holes less deeply than our study in r²SCAN, by up to 2 eV in the widest gaps."}, "notes": ["Charges from +2 to −2 were calculated, in a supercell of 50 atoms whose images lie 10.1 Å apart. There, at one mean-value k-point, away from Γ, VASP relaxed 16 defect structures with PBEsol, and then, with r²SCAN, the best at each charge that the defect held. A relaxation stops, often at its first step in the second functional, once it is predicted to gain under 4 meV more in the first or 8 meV in the second, and that gain is counted. One that runs out of steps may have up to 50 meV left. The size correction (after Kumagai and Oba) uses a static permittivity of 15.7 to 16.2 by axis.", "An electron that might trap itself beside it wasn't sought. Only the nearest neighbours are listed, so longer bonds may be left out.", "The remaining notes are on the crystal's structure and ground state.", "The gap in r²SCAN is typically 20 to 30% too narrow, by our tests."], "caution": "Some of these results are doubtful; see the notes after them.", "values": {"host_band_gap_eV": 3.38, "stable_charges": [0, -1], "further_charges_may_be_stable": true, "transition_levels": [{"charges": "0/-1", "above_valence_band_eV": 3.21, "below_conduction_band_eV": 0.17}]}, "structure": {"cell": {"a": 4.093, "c": 7.172}, "sites": [["La", "2d", "1/3", "2/3", 0.2885], ["O", "2d", "1/3", "2/3", 0.6236], ["Se", "1a", 0, 0, 0]], "relaxed_in": "r²SCAN", "starting_structure": "a measured one from the Crystallography Open Database"}, "ground_state": {"method": "r²SCAN", "program": "our DFT code", "energy_above_hull_meV_per_atom": 0, "magnetic_order": "none"}, "notes_on_the_results": {"notes": ["VASP then ran HSE06 on four of the defect's structures and on the perfect cell, with the atoms held. Those are the states that were stable in r²SCAN or might become so, and the hybrid hasn't tested any other charge. The valence-band top is the perfect cell's highest level, moved by r²SCAN's step from its k-point to the true top, and the gap of 3.4 eV is HSE06's by our DFT code.", "As the Fermi level rises through the gap, the defect's charge goes from 0 to −1. (0/−1) lies 3.21 eV above the valence-band top and 0.17 eV below the conduction-band bottom. No positive state was found to be stable in the gap (though the crossing (+1/0) lies only 0.02 eV inside the valence band).", "Counting from the valence-band top, the study from r²SCAN's energies, in the same gap, has (+1/0) at 0.16 eV; (0/−1) at 3.08 eV. That study's energy at a charge of +1 isn't plain r²SCAN's, whose self-interaction tends to spread a carrier. The trapped hole's energy is taken from its orbital, as calculated in the same structure without that carrier.", "At a charge of 0, it has 4 O at 2.22 to 2.27 Å and 3 Se at 3.19 Å, where La had 4 O at 2.40 to 2.45 Å and 3 Se at 3.14 Å. At a charge of −1, with one unpaired electron and 69% of the atoms' spin on six La, it has 4 O at 2.21 to 2.25 Å and 3 Se at 3.17 Å, where La had 4 O at 2.40 to 2.45 Å and 3 Se at 3.14 Å.", "The 4f electrons of Tm are held in the core, so any band edge, level or trapping that they would bring is left out. Much of the conduction-band bottom lies on La, whose 4f levels r²SCAN misplaces, so the defect's levels are less sure than usual.", "These further numbers aren't settled. Another state at a charge of +1 isn't counted, since a carrier has a wide orbital, which in so small a cell gains too much by exchange with itself. If it is counted, then by HSE06's own states, at +1, 0 and −1, (+1/0) lies 0.01 eV above the valence-band top. The energy of so spread a hole depends on the cell. At its one k-point, the perfect crystal's highest filled level lies 0.17 eV below the valence-band top, and the hole gains up to 0.13 eV by exchange with itself.", "HSE06 often makes so wide a gap too narrow, by a few tenths of an eV or, in the widest, by over 2 eV, so levels may lie further from one edge or both than is given, and one just inside the true gap may be missed."]}, "run_times": {"this_property": ["Our DFT code, r²SCAN single point (5 atoms, 144 k-points): 4 s on 4 vCPUs (Intel Xeon 6975P-C).", "Our DFT code, HSE06 single point (5 atoms, 144 k-points): 18 s on 16 vCPUs (AMD EPYC).", "Our DFT code, r²SCAN single point with band energies (5 atoms, 196 k-points, bands at 4 k-points): 6 s on 4 vCPUs (Intel Xeon Platinum 8375C).", "Our DFT code, r²SCAN DFPT Γ-point phonons, permittivity and Born charges with their ground state (5 atoms, 196 k-points, further k-points of its own for the field's response): 12 s on 16 vCPUs (AMD EPYC).", "pydefect, finite-size charge corrections, 24 runs: 1 to 4 s each on 4 vCPUs, summing to 58 s.", "Its runs, timed or not, include those on the perfect crystal, and the semilocal search for the defect's structures."]}}